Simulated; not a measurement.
{"formula": "Ho(SeO3)Cl", "space_group": "Pnma", "property": "phonon spectrum", "method": {"name": "harmonic phonons by finite displacements in r²SCAN", "program": "Our DFT code for the forces and phonopy 4.13 for the interpolation, with our own scripts for the force constants and sums", "known_error": "In our tests of r²SCAN on insulators without moments, the highest optical frequency at Γ, without any longitudinal shift, was typically 1.3% from the measured one (91 crystals) and the entropy at 298 K 1.2% (62), with nine in ten within about 6 and 4%, but one soft polar mode was 30% too low."}, "notes": ["The force constants are from frozen waves at 8 distinct wavevectors, on a superlattice that is at least 13 Å across.", "The LO–TO splitting is from Born charges and ε∞ found by perturbation theory in our DFT code with r²SCAN.", "The optical frequencies at Γ are without the shift of the longitudinal modes.", "The sums over the modes are given whether or not the crystal survives to each temperature, and leave out anharmonicity and thermal expansion.", "The sums also lack the part of the 4f electrons that are held in the core.", "An instability between the calculated wavevectors could be missed, as could a weak one to a uniform strain.", "The Debye temperature is that of a Debye spectrum with the same mean frequency, and can lie far from the usual one, which rests on the sound waves.", "The dispersion's lines are in the reciprocal axes of the conventional cell, and run from Γ up to the wave that doubles the primitive cell. A point with * is interpolated, which is least sure for the lowest branches, and can make a real mode imaginary. At ζ = 0 the longitudinal modes have their shift for that direction.", "Wavevectors q are in the reciprocal axes of the conventional cell.", "Our tests of these vibrations against measurement had no crystal with a partly filled 4f shell in the core.", "The remaining notes are on the crystal's structure and ground state.", "Ho is calculated as trivalent, with its 4f electrons held in the core, so their moment and levels are left out. Its PAW file is pslibrary's, regenerated with an added f projector that was set by agreement with VASP.", "The gap in r²SCAN is usually too narrow, but the 4f levels that are left out, above all Pr's and Tb's, can really lie inside a wide gap, and make the real one narrower still."], "structure": {"cell": {"a": 7.267, "b": 6.902, "c": 8.751}, "sites": [["Ho", "4c", 0.1023, 0.25, 0.0386], ["Se", "4c", 0.211, 0.25, 0.6327], ["Cl", "4c", 0.4344, 0.25, 0.1851], ["O", "4c", 0.2502, 0.25, 0.821], ["O", "8d", 0.1402, 0.5725, 0.0692]], "relaxed_in": "r²SCAN", "starting_structure": "a measured one from the Crystallography Open Database"}, "values": {"has_imaginary_modes": false, "highest_frequency_cm-1": 911, "optical_frequencies_at_gamma_cm-1": [43, 60, 65, 67, 70, 74, 76, 83, 85, 86, 95, 100, 101, 104, 107, 107, 109, 111, 122, 138, 141, 144, 145, 148, 154, 160, 180, 185, 186, 194, 202, 203, 215, 216, 229, 232, 237, 238, 245, 247, 256, 287, 300, 304, 309, 335, 342, 350, 353, 423, 433, 440, 443, 501, 519, 520, 532, 655, 655, 707, 710, 735, 766, 786, 836, 862, 873, 877, 879], "highest_longitudinal_frequency_at_gamma_cm-1": 911, "frequencies_at_zone_boundary_cm-1": {"q = (1/2, 0, 0)": [27, 27, 48, 48, 58, 58, 72, 72, 76, 76, 80, 80, 97, 97, 99, 99, 110, 110, 121, 121, 125, 125, 134, 134, 142, 142, 149, 149, 167, 167, 189, 189, 190, 190, 215, 215, 225, 225, 236, 236, 240, 240, 264, 264, 295, 295, 308, 308, 336, 336, 353, 353, 435, 435, 447, 447, 508, 508, 545, 545, 655, 655, 708, 708, 749, 749, 821, 821, 870, 870, 877, 877], "q = (1/2, 0, 1/2)": [30, 30, 36, 36, 73, 73, 76, 76, 79, 79, 83, 83, 87, 87, 102, 102, 106, 106, 109, 109, 125, 125, 132, 132, 151, 151, 153, 153, 165, 165, 190, 190, 191, 191, 210, 210, 228, 228, 236, 236, 247, 247, 250, 250, 301, 301, 302, 302, 338, 338, 352, 352, 437, 437, 441, 441, 512, 512, 530, 530, 655, 655, 708, 708, 762, 762, 814, 814, 876, 876, 880, 880], "q = (0, 0, 1/2)": [32, 32, 49, 49, 69, 69, 74, 74, 82, 82, 83, 83, 92, 92, 98, 98, 102, 102, 106, 106, 121, 121, 136, 136, 142, 142, 144, 144, 166, 166, 189, 189, 193, 193, 210, 210, 231, 231, 239, 239, 251, 251, 267, 267, 293, 293, 310, 310, 336, 336, 353, 353, 427, 427, 442, 442, 508, 508, 531, 531, 655, 655, 708, 708, 770, 770, 815, 815, 872, 872, 898, 898], "q = (0, 1/2, 0)": [44, 44, 47, 47, 58, 58, 74, 74, 86, 86, 94, 94, 104, 104, 109, 109, 110, 110, 130, 130, 130, 130, 137, 137, 141, 141, 146, 146, 157, 157, 170, 170, 213, 213, 213, 213, 226, 226, 227, 227, 238, 238, 244, 244, 296, 296, 313, 313, 350, 350, 359, 359, 428, 428, 441, 441, 505, 505, 520, 520, 696, 696, 748, 748, 777, 777, 789, 789, 867, 867, 875, 875], "q = (0, 1/2, 1/2)": [46, 46, 58, 58, 70, 70, 78, 78, 89, 89, 91, 91, 93, 93, 109, 109, 112, 112, 125, 125, 127, 127, 134, 134, 148, 148, 155, 155, 157, 157, 162, 162, 202, 202, 217, 217, 226, 226, 237, 237, 240, 240, 244, 244, 300, 300, 312, 312, 350, 350, 357, 357, 425, 425, 442, 442, 505, 505, 521, 521, 700, 700, 731, 731, 763, 763, 801, 801, 867, 867, 890, 890], "q = (1/2, 1/2, 1/2)": [56, 56, 56, 56, 68, 68, 68, 68, 93, 93, 93, 93, 100, 100, 100, 100, 124, 124, 124, 124, 137, 137, 137, 137, 140, 140, 140, 140, 167, 167, 167, 167, 213, 213, 213, 213, 226, 226, 226, 226, 240, 240, 240, 240, 306, 306, 306, 306, 353, 353, 353, 353, 437, 437, 437, 437, 513, 513, 513, 513, 710, 710, 710, 710, 785, 785, 785, 785, 875, 875, 875, 875], "q = (1/2, 1/2, 0)": [59, 59, 59, 59, 65, 65, 65, 65, 92, 92, 92, 92, 113, 113, 113, 113, 121, 121, 121, 121, 127, 127, 127, 127, 146, 146, 146, 146, 162, 162, 162, 162, 211, 211, 211, 211, 227, 227, 227, 227, 242, 242, 242, 242, 305, 305, 305, 305, 353, 353, 353, 353, 438, 438, 438, 438, 514, 514, 514, 514, 712, 712, 712, 712, 785, 785, 785, 785, 870, 870, 870, 870]}, "dispersion_cm-1": {"(ζ, 0, 0)": {"ζ = 0": [0, 0, 0, 43, 60, 65, 67, 70, 74, 76, 83, 86, 95, 95, 100, 101, 104, 107, 108, 109, 111, 122, 138, 141, 144, 145, 148, 154, 160, 180, 185, 186, 194, 202, 215, 216, 220, 232, 232, 237, 238, 247, 256, 269, 287, 300, 304, 309, 335, 342, 350, 353, 423, 440, 443, 453, 501, 520, 532, 557, 655, 655, 707, 710, 735, 766, 805, 836, 864, 873, 877, 879], "ζ = 1/4*": [13, 31, 32, 39, 62, 62, 68, 71, 72, 78, 82, 85, 90, 96, 99, 102, 105, 113, 116, 116, 118, 118, 139, 140, 144, 144, 146, 149, 160, 180, 182, 187, 193, 198, 214, 218, 219, 230, 233, 238, 239, 243, 259, 267, 289, 301, 303, 310, 335, 340, 351, 353, 427, 439, 443, 451, 503, 515, 537, 554, 655, 655, 707, 709, 739, 760, 810, 831, 865, 874, 877, 877], "ζ = 1/2": [27, 27, 48, 48, 58, 58, 72, 72, 76, 76, 80, 80, 97, 97, 99, 99, 110, 110, 121, 121, 125, 125, 134, 134, 142, 142, 149, 149, 167, 167, 189, 189, 190, 190, 215, 215, 225, 225, 236, 236, 240, 240, 264, 264, 295, 295, 308, 308, 336, 336, 353, 353, 435, 435, 447, 447, 508, 508, 545, 545, 655, 655, 708, 708, 749, 749, 821, 821, 870, 870, 877, 877]}, "(0, ζ, 0)": {"ζ = 0": [0, 0, 0, 43, 60, 65, 67, 70, 74, 76, 83, 85, 86, 95, 100, 104, 107, 107, 109, 111, 117, 122, 138, 141, 144, 145, 148, 154, 176, 180, 185, 186, 194, 202, 203, 215, 216, 229, 232, 237, 238, 245, 247, 256, 287, 300, 304, 322, 335, 350, 353, 357, 423, 433, 440, 443, 501, 519, 520, 532, 655, 707, 710, 735, 766, 766, 786, 836, 862, 873, 877, 879], "ζ = 1/4*": [19, 25, 54, 58, 65, 65, 67, 73, 79, 80, 83, 88, 89, 103, 104, 106, 109, 110, 111, 115, 123, 127, 130, 140, 140, 141, 153, 158, 162, 173, 177, 178, 201, 207, 209, 216, 221, 229, 229, 235, 237, 241, 242, 251, 291, 299, 307, 319, 340, 354, 354, 358, 424, 432, 440, 442, 502, 513, 519, 527, 669, 711, 724, 748, 763, 769, 784, 824, 863, 874, 874, 877], "ζ = 1/2": [44, 44, 47, 47, 58, 58, 74, 74, 86, 86, 94, 94, 104, 104, 109, 109, 110, 110, 130, 130, 130, 130, 137, 137, 141, 141, 146, 146, 157, 157, 170, 170, 213, 213, 213, 213, 226, 226, 227, 227, 238, 238, 244, 244, 296, 296, 313, 313, 350, 350, 359, 359, 428, 428, 441, 441, 505, 505, 520, 520, 696, 696, 748, 748, 777, 777, 789, 789, 867, 867, 875, 875]}, "(0, 0, ζ)": {"ζ = 0": [0, 0, 0, 43, 60, 65, 70, 70, 74, 76, 83, 85, 86, 95, 100, 101, 104, 107, 107, 110, 111, 122, 138, 143, 144, 145, 148, 154, 160, 180, 185, 186, 194, 202, 203, 215, 229, 232, 237, 238, 245, 247, 255, 285, 287, 300, 304, 309, 335, 342, 350, 353, 423, 433, 442, 443, 501, 519, 520, 538, 655, 655, 707, 710, 766, 786, 793, 836, 862, 877, 879, 911], "ζ = 1/4*": [19, 27, 40, 45, 62, 69, 73, 73, 74, 79, 81, 83, 88, 94, 96, 96, 100, 103, 108, 118, 123, 126, 128, 136, 139, 146, 148, 151, 161, 175, 182, 191, 194, 198, 205, 213, 230, 232, 238, 239, 245, 254, 254, 279, 289, 298, 306, 310, 335, 340, 351, 353, 424, 431, 442, 443, 503, 514, 525, 536, 655, 655, 707, 710, 766, 780, 801, 829, 866, 876, 885, 908], "ζ = 1/2": [32, 32, 49, 49, 69, 69, 74, 74, 82, 82, 83, 83, 92, 92, 98, 98, 102, 102, 106, 106, 121, 121, 136, 136, 142, 142, 144, 144, 166, 166, 189, 189, 193, 193, 210, 210, 231, 231, 239, 239, 251, 251, 267, 267, 293, 293, 310, 310, 336, 336, 353, 353, 427, 427, 442, 442, 508, 508, 531, 531, 655, 655, 708, 708, 770, 770, 815, 815, 872, 872, 898, 898]}}, "density_of_states": {"bin_width_cm-1": 50, "percent_of_modes": [3, 16, 18, 9, 14, 3, 6, 3, 6, 0, 6, 0, 0, 2, 3, 4, 2, 6, 0]}, "mean_frequency_cm-1": 306, "mean_frequency_by_element_cm-1": {"Ho": 132, "Se": 259, "Cl": 146, "O": 434}, "debye_temperature_of_the_mean_frequency_K": 588, "widest_gap_cm-1": 98, "branch_groups": [{"branches": 48, "range_cm-1": [0, 322], "kinetic_energy_percent": {"O": 32, "Cl": 25, "Ho": 25, "Se": 19}}, {"branches": 4, "range_cm-1": [335, 359], "kinetic_energy_percent": {"O": 92}}, {"branches": 4, "range_cm-1": [423, 453], "kinetic_energy_percent": {"O": 78, "Se": 20}}, {"branches": 4, "range_cm-1": [501, 557], "kinetic_energy_percent": {"O": 83, "Se": 16}}, {"branches": 8, "range_cm-1": [655, 836], "kinetic_energy_percent": {"O": 87, "Se": 13}}, {"branches": 4, "range_cm-1": [862, 911], "kinetic_energy_percent": {"O": 91}}], "zero_point_energy_meV_per_atom": 57.0, "vibrational_free_energy_meV_per_atom": {"50 K": 56, "100 K": 53, "200 K": 38, "298 K": 15, "600 K": -95, "1000 K": -296}, "vibrational_entropy_J_per_K_mol_atoms": {"50 K": 3.2, "100 K": 9.1, "200 K": 19.2, "298 K": 26.6, "600 K": 41.9, "1000 K": 54.1}, "isochoric_heat_capacity_J_per_K_mol_atoms": {"50 K": 5.8, "100 K": 11.5, "200 K": 17.2, "298 K": 20.1, "600 K": 23.3, "1000 K": 24.3}, "isochoric_specific_heat_at_298_K_J_per_g_K": 0.368, "mean_on_site_force_constant_N_per_m": {"Ho": 222, "Se": 548, "Cl": 56, "O": 242}, "rms_displacement_along_one_axis_at_298_K_Å": {"Ho": 0.087, "Se": 0.097, "Cl": 0.146, "O": 0.123}, "rms_displacement_along_one_axis_at_0_K_Å": {"Ho": 0.033, "Se": 0.04, "Cl": 0.065, "O": 0.065}, "rms_displacement_by_axis_at_298_K_Å": {"Ho": {"a": 0.1, "b": 0.078, "c": 0.082}, "Se": {"a": 0.096, "b": 0.096, "c": 0.098}, "Cl": {"a": 0.127, "b": 0.183, "c": 0.118}, "O": {"a": 0.135, "b": 0.11, "c": 0.124}}}, "ground_state": {"method": "r²SCAN", "program": "our DFT code", "energy_above_hull_meV_per_atom": 0, "magnetic_order_without_4f_moments": "none"}, "notes_on_the_results": {"notes": ["The zone's boundary is listed only where a wave doubles the cell. The softest mode there has 50% of its kinetic energy on Ho, 25% on Se, 14% on O and 11% on Cl, and moves the atoms mostly along b."]}, "run_times": {"this_property": ["Our DFT code, r²SCAN single point (24 atoms, 32 k-points): 23 s on 4 vCPUs (AMD EPYC).", "Our DFT code, r²SCAN single point, 91 runs: from 12 s (24 atoms, 32 k-points) to 45 s (48 atoms, 16 k-points) on 16 vCPUs (AMD EPYC), summing to 43 min.", "Our DFT code, r²SCAN DFPT permittivity and Born charges with their ground state (24 atoms, 24 k-points, 96-point k-mesh for the field's response in a reduced basis): 3.5 min on 16 vCPUs (AMD EPYC).", "phonopy, phonon spectrum and thermal properties from given force constants (24 atoms): 4 s on 4 vCPUs (AMD EPYC).", "phonopy, phonon density of states from given force constants (24 atoms): 3 s on 4 vCPUs (AMD EPYC).", "phonopy, phonon dispersion from given force constants (24 atoms): 2 s on 4 vCPUs (AMD EPYC).", "Together these used 13 vCPU-hours."]}}